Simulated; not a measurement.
{"material": "Cu₃Au(111) on CaF₂(111) (fluorite structure)", "family": "metal films on oxides and halides", "design": {"metal": "Cu3Au(111)", "substrate": "CaF2(111)"}, "interface": "Cu₃Au(111) on CaF₂(111) (fluorite structure)", "metal_structure": "L1₂", "model": "A clean film on a clean face, at 0 K. It is strained to a common cell with at least six of its atoms to a layer, and never to a smaller one or a multiple of that, even where the two lattices match, so it usually meets the face at many different sites. The work of adhesion is the work to part them, or twice the metal's surface energy if that is less. The contact angle follows from it by the Young–Dupré equation.", "method": "r²SCAN+rVV10 with PAW at 450 eV, in the DFT code. The learned potential PET-MAD searched for the face's reconstruction and the film's placing, and DFT relaxed the lowest that it found, with the ceramic's lower half held and the film's outer layers rigid. There is no dipole correction. Each material's crystal and surface energy, and an insulator's band edges, were calculated once beforehand, and aren't among this design's timed runs.", "check_against_measurements": {"summary": "The work of adhesion was compared with published wetting, mostly read at second hand (Harding 1970, Ogino 1973, Li 1992, Gladkikh 2015, and others). Nearly all is of liquid drops, whose works were divided by 0.78, the median ratio of the liquids' measured tensions to the calculated surface energies. On 46 pairs, changes were 0.73 J/m² off, against 0.84 for predicting none, but changes of substrate alone were no better than predicting none, and Fe, Co and Ni on silica came out about 1 J/m² too low. So the least change is supported only for a change of metal. A single contact angle, fitted to all pairs, does better, at 0.60. Pairs that reacted in the laboratory were left out, though some are allowed here, such as Ti on MgO. The angle was not scored, and the height and the barrier are unchecked. Three pairs that were found later, on Y₂O₃ and BaTiO₃, were missed by 0.4 to 0.6 J/m², and leave those figures nearly as they are. Only 16 of the listed crystals were compared, so the rest are unchecked, as are films of Sb, Bi and compounds.", "properties": {"work of adhesion": {"bar": "missed, with an error in a change of 0.73 J/m² where at most 0.45 was allowed, and 73% of signs right where 80% were needed", "least_change_taken_as_resolved": "0.8 J/m²"}}, "failed": {"a work of adhesion's change between two substrates": "an error in a change of 0.68 J/m², against a bar of 0.45 and 0.60 for predicting no change"}}, "known_limit": "The work to part is the strained film's, while the metal's surface energy is the unstrained one. The contact angle, the cap on the work of adhesion and any interface energy therefore mix the two, and may be biased where the strain changes the film's area by over 5%, as it does in this cell. The size of that bias wasn't calculated.", "warnings": ["The film is perfectly ordered, and none of its elements is let gather at a face. Its contact angle is only formal."], "work_of_adhesion_J_per_m2": 0.41, "work_to_part_J_per_m2": 0.41, "work_to_part_before_sides_relax_J_per_m2": 0.44, "work_to_part_by_PET_MAD_J_per_m2": 0.22, "given_back_as_sides_relax_J_per_m2": {"film": 0.02, "ceramic": 0.01}, "contact_angle_degrees": 139, "metal_surface_energy_J_per_m2": 1.63, "ceramic_surface_energy_mean_of_both_faces_J_per_m2": 0.6, "first_layer_above_highest_ceramic_atom_angstrom": 2.56, "first_layer_to_nearest_ceramic_atom": {"Au–F": {"least_angstrom": 2.85, "mean_angstrom": 3.03, "film_atoms": 4, "film_atoms_near_the_least": 3, "near_means_within_angstrom": 0.35}, "Au–Ca": {"least_angstrom": 3.4, "mean_angstrom": 3.73, "film_atoms": 4, "film_atoms_near_the_least": 1, "near_means_within_angstrom": 0.35}, "Cu–F": {"least_angstrom": 2.46, "mean_angstrom": 3.03, "film_atoms": 12, "film_atoms_near_the_least": 3, "near_means_within_angstrom": 0.35}, "Cu–Ca": {"least_angstrom": 3.61, "mean_angstrom": 3.74, "film_atoms": 12, "film_atoms_near_the_least": 11, "near_means_within_angstrom": 0.35}}, "in_the_top_angstrom_of_a_cell_of_the_bare_face": "1 F and 1 Ca", "area_angstrom2": 88.9, "film_principal_strains": [-0.0359, -0.0359], "angle_as_laid_between_film_shortest_in_plane_bond_and_face_shortest_repeat_degrees": 19.1, "k_mesh": [3, 3, 1], "electron_barrier_with_HSE06_edges_eV": 4.29, "ceramic_HSE06_gap_on_its_mesh_eV": 9.53, "barrier_range_over_the_middle_atoms_eV": 0.17, "barrier_definition": "The bulk's HSE06 conduction edge, lined up on the electrostatic potential at the slab's middle atoms, less the slab's r²SCAN+rVV10 Fermi level. The range is the span of those atoms' line-ups. That span is between single sites of a thin, relaxed slab, and isn't the mean's error. In 173 test designs the innermost atoms alone moved the mean by at most about 0.25 eV.", "bulk_HSE06_and_r2SCAN_edges_seconds_on_16_CPUs": 4, "crystals": ["Cu₃Au is indexed in Pm-3m, with a = 3.716 Å, as DFT relaxed it. It started from the Crystallography Open Database's entry 9013496, which PET-MAD relaxed first."], "structure_relaxed_by_PET_MAD": {"cell_angstrom": [[-9.574, 3.317, 0.0], [-7.66, -6.633, 0.0], [0.0, 0.0, 28.138]], "elements": ["F", "F", "F", "F", "F", "F", "F", "Ca", "Ca", "Ca", "Ca", "Ca", "Ca", "Ca", "F", "F", "F", "F", "F", "F", "F", "F", "F", "F", "F", "F", "F", "F", "Ca", "Ca", "Ca", "Ca", "Ca", "Ca", "Ca", "F", "F", "F", "F", "F", "F", "F", "F", "F", "F", "F", "F", "F", "F", "Ca", "Ca", "Ca", "Ca", "Ca", "Ca", "Ca", "F", "F", "F", "F", "F", "F", "F", "Cu", "Cu", "Cu", "Cu", "Cu", "Cu", "Cu", "Cu", "Cu", "Cu", "Cu", "Cu", "Au", "Au", "Au", "Au", "Cu", "Cu", "Cu", "Cu", "Cu", "Cu", "Cu", "Cu", "Cu", "Cu", "Cu", "Cu", "Au", "Au", "Au", "Au", "Cu", "Cu", "Cu", "Cu", "Cu", "Cu", "Cu", "Cu", "Cu", "Cu", "Cu", "Cu", "Au", "Au", "Au", "Au", "Cu", "Cu", "Cu", "Cu", "Cu", "Cu", "Cu", "Cu", "Cu", "Cu", "Cu", "Cu", "Au", "Au", "Au", "Au"], "positions_angstrom": [[-9.57, -1.105, 5.5], [-7.655, 2.212, 5.5], [-5.74, -1.105, 5.5], [-11.485, -4.422, 5.5], [-1.91, -1.105, 5.5], [-7.655, -4.422, 5.5], [-13.4, -1.105, 5.5], [-11.488, -2.213, 6.313], [-9.573, 1.104, 6.313], [-7.658, -2.213, 6.313], [-5.743, 1.104, 6.313], [-3.828, -2.213, 6.313], [-9.573, -5.53, 6.313], [-15.318, -2.213, 6.313], [-13.402, -3.317, 7.116], [-11.487, -0.0, 7.116], [-9.572, -3.317, 7.116], [-7.657, -0.0, 7.116], [-5.742, -3.317, 7.116], [-3.827, -0.0, 7.116], [-17.232, -3.317, 7.116], [-11.489, -2.211, 8.659], [-9.574, 1.105, 8.659], [-7.659, -2.211, 8.659], [-5.744, 1.105, 8.659], [-3.829, -2.211, 8.659], [-9.574, -5.528, 8.659], [-15.319, -2.211, 8.659], [-13.404, -3.317, 9.454], [-11.489, 0.0, 9.454], [-9.574, -3.317, 9.454], [-7.66, 0.0, 9.454], [-5.745, -3.317, 9.454], [-3.83, 0.0, 9.454], [0.0, 0.0, 9.454], [-9.57, -1.088, 10.298], [-7.656, 2.197, 10.287], [-5.743, -1.106, 10.297], [-11.472, -4.426, 10.298], [-1.929, -1.102, 10.288], [-7.651, -4.408, 10.29], [-13.419, -1.111, 10.296], [-13.392, -3.336, 11.845], [-11.516, -0.006, 11.845], [-9.551, -3.284, 11.855], [-7.618, -0.028, 11.893], [-5.735, -3.274, 11.89], [-3.873, -0.006, 11.884], [-9.573, 3.322, 11.812], [-9.591, -1.09, 12.613], [-7.666, 2.224, 12.594], [-5.735, -1.106, 12.655], [-11.469, -4.408, 12.614], [-1.908, -1.104, 12.594], [-7.663, -4.431, 12.602], [-13.406, -1.123, 12.62], [-11.491, -2.215, 13.447], [-9.567, 1.119, 13.346], [-7.664, -2.244, 13.598], [-5.757, 1.179, 13.591], [-3.764, -2.21, 13.573], [-9.57, -5.541, 13.363], [-15.342, -2.21, 13.375], [-20.862, -2.689, 16.117], [-24.746, -5.948, 15.841], [-25.66, -1.01, 16.129], [-29.498, -4.33, 16.104], [-20.432, -5.155, 15.912], [-24.244, -8.435, 16.097], [-25.194, -3.425, 16.134], [-29.02, -6.77, 16.086], [-18.528, -3.489, 16.105], [-22.393, -6.81, 16.127], [-23.274, -1.82, 15.844], [-27.152, -5.137, 16.126], [-22.817, -4.31, 16.047], [-26.646, -7.625, 15.984], [-27.601, -2.652, 15.983], [-31.423, -5.964, 15.992], [-23.767, -3.188, 18.271], [-27.592, -6.52, 18.276], [-18.99, -4.843, 18.226], [-22.794, -8.182, 18.29], [-23.288, -5.686, 18.272], [-19.453, -2.347, 18.291], [-28.068, -4.016, 18.277], [-24.244, -0.72, 18.238], [-21.37, -4.024, 18.275], [-25.184, -7.334, 18.211], [-26.179, -2.372, 18.294], [-29.994, -5.682, 18.271], [-25.666, -4.867, 18.27], [-21.865, -1.539, 18.253], [-20.888, -6.499, 18.27], [-17.064, -3.193, 18.301], [-21.846, -5.404, 20.493], [-25.676, -8.721, 20.493], [-26.633, -3.746, 20.493], [-30.463, -7.062, 20.493], [-22.325, -2.917, 20.493], [-26.155, -6.233, 20.493], [-27.112, -1.258, 20.493], [-30.942, -4.575, 20.493], [-24.24, -4.575, 20.493], [-28.07, -7.892, 20.493], [-29.027, -2.917, 20.493], [-32.857, -6.233, 20.493], [-19.931, -3.746, 20.493], [-23.761, -7.062, 20.493], [-24.718, -2.087, 20.493], [-28.548, -5.404, 20.493], [-20.889, -2.64, 22.638], [-24.718, -5.957, 22.638], [-25.676, -0.982, 22.638], [-29.506, -4.299, 22.638], [-20.41, -5.128, 22.638], [-24.24, -8.444, 22.638], [-25.197, -3.469, 22.638], [-29.027, -6.786, 22.638], [-18.495, -3.469, 22.638], [-22.325, -6.786, 22.638], [-23.282, -1.811, 22.638], [-27.112, -5.128, 22.638], [-22.804, -4.298, 22.638], [-26.633, -7.615, 22.638], [-27.591, -2.64, 22.638], [-31.421, -5.957, 22.638]]}, "structure_relaxed_by_DFT": {"cell_angstrom": [[-9.574, 3.317, 0.0], [-7.66, -6.633, 0.0], [0.0, 0.0, 28.138]], "elements": ["F", "F", "F", "F", "F", "F", "F", "Ca", "Ca", "Ca", "Ca", "Ca", "Ca", "Ca", "F", "F", "F", "F", "F", "F", "F", "F", "F", "F", "F", "F", "F", "F", "Ca", "Ca", "Ca", "Ca", "Ca", "Ca", "Ca", "F", "F", "F", "F", "F", "F", "F", "F", "F", "F", "F", "F", "F", "F", "Ca", "Ca", "Ca", "Ca", "Ca", "Ca", "Ca", "F", "F", "F", "F", "F", "F", "F", "Cu", "Cu", "Cu", "Cu", "Cu", "Cu", "Cu", "Cu", "Cu", "Cu", "Cu", "Cu", "Au", "Au", "Au", "Au", "Cu", "Cu", "Cu", "Cu", "Cu", "Cu", "Cu", "Cu", "Cu", "Cu", "Cu", "Cu", "Au", "Au", "Au", "Au", "Cu", "Cu", "Cu", "Cu", "Cu", "Cu", "Cu", "Cu", "Cu", "Cu", "Cu", "Cu", "Au", "Au", "Au", "Au", "Cu", "Cu", "Cu", "Cu", "Cu", "Cu", "Cu", "Cu", "Cu", "Cu", "Cu", "Cu", "Au", "Au", "Au", "Au"], "positions_angstrom": [[-9.57, -1.105, 5.5], [-7.655, 2.212, 5.5], [-5.74, -1.105, 5.5], [-11.485, -4.422, 5.5], [-1.91, -1.105, 5.5], [-7.655, -4.422, 5.5], [-13.4, -1.105, 5.5], [-11.488, -2.213, 6.313], [-9.573, 1.104, 6.313], [-7.658, -2.213, 6.313], [-5.743, 1.104, 6.313], [-3.828, -2.213, 6.313], [-9.573, -5.53, 6.313], [-15.318, -2.213, 6.313], [-13.402, -3.317, 7.116], [-11.487, -0.0, 7.116], [-9.572, -3.317, 7.116], [-7.657, -0.0, 7.116], [-5.742, -3.317, 7.116], [-3.827, -0.0, 7.116], [-17.232, -3.317, 7.116], [-11.489, -2.211, 8.659], [-9.574, 1.105, 8.659], [-7.659, -2.211, 8.659], [-5.744, 1.105, 8.659], [-3.829, -2.211, 8.659], [-9.574, -5.528, 8.659], [-15.319, -2.211, 8.659], [-13.404, -3.317, 9.454], [-11.489, 0.0, 9.454], [-9.574, -3.317, 9.454], [-7.66, 0.0, 9.454], [-5.745, -3.317, 9.454], [-3.83, 0.0, 9.454], [0.0, 0.0, 9.454], [-9.57, -1.097, 10.25], [-7.656, 2.202, 10.244], [-5.743, -1.106, 10.248], [-11.479, -4.426, 10.251], [-1.924, -1.104, 10.242], [-7.654, -4.415, 10.245], [-13.416, -1.108, 10.251], [-13.392, -3.331, 11.782], [-11.504, -0.01, 11.78], [-9.559, -3.295, 11.79], [-7.622, -0.025, 11.814], [-5.748, -3.276, 11.818], [-3.867, -0.007, 11.811], [-9.573, 3.321, 11.765], [-9.578, -1.102, 12.585], [-7.655, 2.219, 12.567], [-5.74, -1.099, 12.629], [-11.48, -4.415, 12.583], [-1.911, -1.11, 12.563], [-7.665, -4.423, 12.574], [-13.404, -1.114, 12.583], [-11.488, -2.211, 13.355], [-9.562, 1.112, 13.261], [-7.678, -2.226, 13.477], [-5.747, 1.158, 13.457], [-3.778, -2.224, 13.425], [-9.576, -5.546, 13.281], [-15.336, -2.206, 13.283], [-20.868, -2.679, 16.098], [-24.732, -5.955, 15.895], [-25.663, -1.008, 16.113], [-29.5, -4.327, 16.089], [-20.423, -5.133, 15.972], [-24.242, -8.425, 16.094], [-25.195, -3.436, 16.098], [-29.023, -6.768, 16.083], [-18.526, -3.483, 16.095], [-22.378, -6.802, 16.101], [-23.286, -1.823, 15.916], [-27.152, -5.136, 16.107], [-22.814, -4.307, 16.023], [-26.642, -7.619, 15.965], [-27.602, -2.648, 15.963], [-31.426, -5.965, 15.965], [-23.768, -3.191, 18.238], [-27.592, -6.522, 18.244], [-18.982, -4.856, 18.221], [-22.797, -8.185, 18.252], [-23.291, -5.691, 18.24], [-19.454, -2.358, 18.251], [-28.071, -4.023, 18.242], [-24.242, -0.719, 18.215], [-21.368, -4.029, 18.246], [-25.193, -7.338, 18.208], [-26.173, -2.374, 18.254], [-29.992, -5.686, 18.241], [-25.67, -4.865, 18.248], [-21.86, -1.543, 18.246], [-20.893, -6.508, 18.253], [-17.063, -3.197, 18.273], [-21.848, -5.409, 20.44], [-25.678, -8.725, 20.44], [-26.636, -3.75, 20.44], [-30.466, -7.067, 20.44], [-22.327, -2.921, 20.44], [-26.157, -6.238, 20.44], [-27.114, -1.263, 20.44], [-30.944, -4.579, 20.44], [-24.242, -4.579, 20.44], [-28.072, -7.896, 20.44], [-29.03, -2.921, 20.44], [-32.859, -6.238, 20.44], [-19.934, -3.75, 20.44], [-23.764, -7.067, 20.44], [-24.721, -2.092, 20.44], [-28.551, -5.409, 20.44], [-20.891, -2.645, 22.585], [-24.721, -5.961, 22.585], [-25.678, -0.986, 22.585], [-29.508, -4.303, 22.585], [-20.412, -5.132, 22.585], [-24.242, -8.449, 22.585], [-25.2, -3.474, 22.585], [-29.03, -6.791, 22.585], [-18.498, -3.474, 22.585], [-22.327, -6.791, 22.585], [-23.285, -1.816, 22.585], [-27.114, -5.132, 22.585], [-22.806, -4.303, 22.585], [-26.636, -7.62, 22.585], [-27.593, -2.645, 22.585], [-31.423, -5.961, 22.585]]}, "run_times": ["search of a film's placings with PET-MAD (127 atoms): 89 s on 16 vCPUs (AMD EPYC).", "r²SCAN+rVV10 relaxation of a slab, 5 runs (63 to 127 atoms): 31 to 470 s each on 16 vCPUs (AMD EPYC, Intel Xeon).", "r²SCAN+rVV10 levels of a slab (127 atoms): 149 s on 16 vCPUs (Intel Xeon)."]}